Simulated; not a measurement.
{"formula": "Ni2FeV3(PO4)6", "space_group": "P1", "property": "altermagnetism and spin splitting", "method": {"name": "r²SCAN+U (U = 2.4 eV on Ni, 2.5 eV on Fe and 1 eV on V)", "program": "dft", "known_error": "Its classing of a given order agreed with a second analysis for all 137 antiferromagnets in our tests, so it is as sure as the calculated order and structure."}, "notes": ["These values belong to the calculated collinear order, which may well not be the real one, and another order would have others.", "The remaining notes are on the crystal's structure and ground state.", "In our tests on oxides, the gap in r²SCAN with a U missed measured ones by 0.5 eV on average, and was about as often too wide as too narrow.", "r²SCAN+U can choose the wrong magnetic order, or give one to a crystal that really has none.", "With a U, an order of the d orbitals can distort a crystal far more than it really does."], "caution": "The crystal's structure or ground state is in some doubt; see the notes after the results.", "structure": {"cell": {"a": 8.345, "b": 8.359, "c": 8.379, "alpha": 61.15, "beta": 61.3, "gamma": 61.3}, "sites": [["Ni", "1a", 0, 0, 0], ["Ni", "1a", 0.4999, 0.4993, 0.4985], ["Fe", "1a", 0.1422, 0.1422, 0.1419], ["V", "1a", 0.3568, 0.3562, 0.355], ["V", "1a", 0.644, 0.6434, 0.6413], ["V", "1a", 0.8574, 0.8605, 0.8593], ["P", "1a", 0.0438, 0.7489, 0.4542], ["P", "1a", 0.2503, 0.5436, 0.9539], ["P", "1a", 0.4552, 0.0433, 0.7488], ["P", "1a", 0.544, 0.9555, 0.2502], ["P", "1a", 0.7496, 0.4559, 0.0422], ["P", "1a", 0.9549, 0.2499, 0.5424], ["O", "1a", 0.0076, 0.8101, 0.6126], ["O", "1a", 0.0518, 0.9068, 0.2567], ["O", "1a", 0.0924, 0.7417, 0.9451], ["O", "1a", 0.1159, 0.3222, 0.4947], ["O", "1a", 0.1848, 0.387, 0.9891], ["O", "1a", 0.2438, 0.5857, 0.4344], ["O", "1a", 0.2579, 0.0513, 0.9062], ["O", "1a", 0.3225, 0.4947, 0.115], ["O", "1a", 0.3872, 0.9917, 0.1842], ["O", "1a", 0.4136, 0.5616, 0.7553], ["O", "1a", 0.4384, 0.2426, 0.5853], ["O", "1a", 0.4949, 0.1164, 0.3231], ["O", "1a", 0.5043, 0.8832, 0.6751], ["O", "1a", 0.5604, 0.7563, 0.4135], ["O", "1a", 0.5864, 0.4371, 0.2416], ["O", "1a", 0.6123, 0.0076, 0.8146], ["O", "1a", 0.6759, 0.5046, 0.8821], ["O", "1a", 0.7422, 0.9467, 0.0942], ["O", "1a", 0.7556, 0.4124, 0.5606], ["O", "1a", 0.8124, 0.6141, 0.0084], ["O", "1a", 0.8829, 0.675, 0.5013], ["O", "1a", 0.9071, 0.2582, 0.0509], ["O", "1a", 0.9458, 0.0917, 0.7408], ["O", "1a", 0.9906, 0.1843, 0.3863]], "relaxed_in": "r²SCAN+U (U = 2.4 eV on Ni, 2.5 eV on Fe and 1 eV on V)", "starting_structure": "a calculated one from the Materials Project"}, "values": {"is_altermagnet": false, "largest_spin_moment_within_a_sphere_μB": 4.01}, "ground_state": {"method": "r²SCAN+U", "program": "dft", "energy_above_hull_meV_per_atom": 17, "magnetic_order": "antiferromagnetic", "kind_of_order_is_decided_in_this_method": false}, "notes_on_the_results": {"notes": ["In the calculated order, spins are parallel out to 2.91 Å, and opposed in all of the Fe–V1 pairs at 4.34 Å and in all of the V2–V3 pairs at 4.39 Å. An element's sites are numbered as they come in the structure. The real crystal's pattern can be another.", "It isn't an altermagnet, since a translation takes one spin's atoms to the other's, which makes the two spins' bands the same at every k-point. None of the orders that were searched is one.", "The remaining notes are on the crystal's structure and ground state.", "The crystal's structure is within 0.1 Å of space group R3.", "The crystal's relaxation began in space group R3 with 36 atoms in the primitive cell, and didn't keep that symmetry.", "The magnetic order is undecided, since the lowest states are too close to rank with confidence."]}}